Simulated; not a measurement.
{"step": "Rh(EtCp)(chd)* → Rh(cyclo[C(CHCH3)CHCHCHCH])(chd)* + H*", "covered_by": "O*, 14 in the cell, or 7.9 a nm²", "abbreviations": {"EtCp": "ethylcyclopentadienyl, C7H9", "chd": "1,3-cyclohexadiene, C6H8"}, "face": "Rh(211)", "about": "Part of a network of reactions for the thermal atomic layer deposition of Rh on itself. The slab was cut from the crystal at rev-vdW-DF2's lattice (a = 3.811 Å), and is 8.4 Å thick, with its lowest 50% of atoms held. It has (111) terraces three atoms wide, between (100) steps. In rev-vdW-DF2's tests of this slab with Cl, CO and an adatom, a finer k-mesh than the energies' moved an energy of adsorption by up to 0.02 eV (1.3%), a wider cell (where the site was the same) by 0.006 eV (0.4%), and more held layers by 0.03 eV (1.7%), where the percentages are of those energies' mean size. The clean slab has no moment in rev-vdW-DF2, but r²SCAN+rVV10 has a magnetic state that is 2 meV an atom lower, which isn't used.", "method": "Plane-wave PAW DFT in our DFT code. rev-vdW-DF2 made the structures and vibrations, from starts that learned potentials proposed, and r²SCAN+rVV10, optB88-vdW and RPBE are single points on those structures. optB88-vdW is close kin to rev-vdW-DF2, so their agreement shows little. RPBE has no dispersion, so it binds large fragments too weakly, to the slab and to each other. A star marks what is adsorbed. Energies are electronic, with no zero-point energy unless they say so. PET-MAD ran with D3 dispersion. The slab is Rh120, with its lowest 60 atoms held, in a cell of 1.78 nm² by 27.5 Å, with a dipole correction. Its k-mesh is 2×2 shifted for structures and 2×2 shifted for energies, which are extrapolated from a Gaussian smearing of 0.2 eV. Each energy had a search for lower electronic states. rev-vdW-DF2's also tested for a magnet, and the other methods have spin only where it found one. In a bond or a structure the slab's atoms are marked (s) and the layer's (l), and z is from the slab's highest atom under the layer alone. Atoms count as bonded within 1.22 times the sum of their covalent radii plus 0.1 Å, and hollows of different stacking aren't told apart. Wavenumbers are with the slab held still, so by the reduced mass the stretch of a bond to one of its atoms is too low, by up to about half where that atom is much the lighter. The layer is held still too, so the stretch of a heavy atom's bond to one of its light atoms can be several times too low. The layer's copies are spectators, and whatever the equation names is added to them. Every structure has that same count, which stay whole on the slab but are arranged anew, and its energy is taken against the layer alone, as its own search arranged it, which needn't be the lowest way. What is added can squeeze the spectators into the rest of a small cell, which can cost more than on a wide face at this coverage. Only a metal atom that is added, bare or in a complex, may bond to spectators, and not if one of its ligands is their like. Any other bond to one counts as another species, and so as another step. Whether such a layer would form, or last at a process's temperature, isn't tested here. Each reactant and product is at its lowest found, in a cell of its own with the whole layer. But Rh(EtCp)(chd)* was sought by landing the free molecule, so a lower form may lie behind a barrier. A path may pass through such a form, and the values still count from the given one.", "the_layer_alone_in_rev-vdW-DF2": {"copies_by_their_bonds": {"O to 3 Rh": 13, "O to 2 Rh": 1}}, "search": "The learned potential PET-MAD began 18 scans and 40 guesses with the bonds half made, tried tops in 64 further arrangements of the spectators, and refined the lowest. DFT tried 3 of its lowest paths, and a lower one may exist. Moves between sites, of the spectators too, are taken to be faster than the step.", "known_errors": ["Against 15 barriers of small molecules on Ru, Rh, Ir and NiAl, derived from measurements (three are those of functionals that match molecular beams, one of them RPBE), the mean absolute error was 0.41 eV (46% of the mean size) in rev-vdW-DF2, 0.50 (55%) in r²SCAN+rVV10, 0.35 (39%) in optB88-vdW and 0.16 (18%) in RPBE. On average rev-vdW-DF2 put the 7 from the gas 0.56 eV (77%) too low, the 5 splittings on the surface 0.29 eV (31%) too low and the 3 recombinations 0.28 eV (22%) too high. In rev-vdW-DF2, 29 differences between them of over 0.2 eV (0.87 on average) were 58% off, and 86% had the right sign. So rev-vdW-DF2 missed our pass mark (0.2 eV and 25%, with differences under 50% off and 85% right in sign). RPBE met it. Trends between faces are barely tested. No measured case had a halogen, a precursor or a large ligand, or was on Mo or a silicide.", "In all 26 whole reactions that were checked against tabulated enthalpies (of metal halides, carbonyls and RuO₄), all four methods put the way from the gaseous precursor to the film too far uphill, by a mean 1.6 to 1.9 eV a molecule (47% to 57% of the mean size). Their spread doesn't show this error, and how it's shared among the steps is unknown.", "That check is of clean faces. Among spectators only two values were checked, water's binding among O on Ru and CO's barrier to burning among O on Rh (with 0.44 of a layer, against the measured 0.5), and the mean absolute error was 0.18 eV (20% of the mean size) in rev-vdW-DF2, 0.33 (37%) in r²SCAN+rVV10, 0.18 (21%) in optB88-vdW and 0.27 (30%) in RPBE. These are too few for a pass.", "A lower arrangement may exist. A fragment that is no step's reactant has seldom had such a start.", "Of 161 random states and tops on covered faces, a search twice as long from another seed found one lower by over 0.1 eV for 29 (18%), by 1.12 eV at most, and only a higher one for 25. It found one for 1 of the 2 that had none.", "In 14 random cases with no spin in the narrower cells, VASP's r²SCAN+rVV10 gave the saddles' heights over their two ends within 0.008 eV of this program's on average (1.0% of their mean size), and 0.04 eV at worst."], "outcome": "The top is a saddle that was converged on DFT's forces, with a negative curvature along its mode. DFT relaxations from its two sides gave the structures before and after it. Those could stop at 0.05 eV/Å, so either may be a shelf and no true minimum.", "top_above_the_reactants_eV": {"covered": {"rev-vdW-DF2": 0.73, "r²SCAN+rVV10": 0.83, "optB88-vdW": 0.85, "RPBE": 0.95, "range": "0.22 eV, 26% of their mean size (0.12 eV without RPBE)"}, "clean": {"rev-vdW-DF2": 0.74, "r²SCAN+rVV10": 0.72, "optB88-vdW": 0.81, "RPBE": 0.87}}, "top_above_the_free_molecule_eV": {"covered": {"rev-vdW-DF2": -0.59, "r²SCAN+rVV10": -1.1, "optB88-vdW": -0.61, "RPBE": 2.6, "range": "3.70 eV, 302% of their mean size (0.51 eV without RPBE)", "signs": "differ, but only by RPBE's"}, "clean": {"rev-vdW-DF2": -2.89, "r²SCAN+rVV10": -3.52, "optB88-vdW": -2.75, "RPBE": 0.43}}, "rise_of_the_top_from_the_clean_face_eV": {"rev-vdW-DF2": 2.3, "r²SCAN+rVV10": 2.42, "optB88-vdW": 2.14, "RPBE": 2.17, "range": "0.28 eV, 12% of their mean size (0.28 eV without RPBE)", "signs": "agree"}, "entrance": "PET-MAD pressed the molecule through the layer onto the slab and lifted it off in several ways, and DFT relaxed only the highest point of the lowest one or two, with the height of its centre held and springs that keep its bonds from stretching far, which can raise it. A point whose layer then moved by over 0.8 Å is passed over, so the easiest way in may be lower. It lay 3.0 Å from the slab, and at -0.74 eV against the free molecule in rev-vdW-DF2. So no clear barrier over the gas was seen, but the potential may hide one further in. The layer moved by up to 0.3 Å in that relaxation, so a point further in may lie higher.", "rates": {"about": "By transition-state theory, at kT/h over the highest in free energy of the top and the two sides, with no tunnelling, diffusion or count of equivalent paths. Where two fragments meet, a constant is per site, and is to be multiplied by both coverages. The adsorbate's atoms vibrate harmonically on a rigid slab, with imaginary modes and those under 50 cm⁻¹ raised to that, which understates the entropy of what is loosely bound. They leave out the layer's own vibrations and the entropy of its arrangements. The products apart have no energy here, so no rise to them is counted.", "°C": [200, 300, 400], "forward": {"rev-vdW-DF2_zero_point_change_to_the_top_eV": -0.15, "rev-vdW-DF2_prefactor_over_the_top_at_300_°C_per_s": "4.1e+12", "log10_rate_constant_per_s": {"rev-vdW-DF2": [6.3, 7.5, 8.3], "r²SCAN+rVV10": [5.2, 6.6, 7.5], "optB88-vdW": [5.0, 6.4, 7.4], "RPBE": [3.9, 5.5, 6.6], "range": [2.4, 2.0, 1.7], "range_without_RPBE": [1.3, 1.1, 0.9]}}, "from_the_gas": {"about": "Of an ideal gas that is trapped at every collision, and then either leaves or takes this step, on 15 sites a nm². It assumes a free way to where the path begins, which may be a ready hole in the layer, so the real chance may be orders of magnitude lower.", "collisions_per_site_and_s_at_10_Pa": [4900.0, 4400.0, 4100.0], "log10_chance_per_collision_if_the_way_in_is_free": {"rev-vdW-DF2": [-0.1, -0.7, -1.4], "r²SCAN+rVV10": [0.0, 0.0, 0.0], "optB88-vdW": [-0.1, -0.6, -1.3], "RPBE": [-33.4, -28.7, -25.3], "range": [33.4, 28.7, 25.3], "range_without_RPBE": [0.1, 0.7, 1.4]}}}, "in_rev-vdW-DF2": {"apart": {"Rh(EtCp)(chd)*": "Rh to 3 Rh; C to 1 Rh (×3); Rh to a spectator's O"}, "along_the_path": {"before": {"eV_against_the_top_on_the_structures_mesh": -0.43, "parting_C6–H7_Å": 1.12, "bonded": "Rh to 3 Rh; C to 1 Rh (×3)"}, "top": {"eV_against_the_top_on_the_structures_mesh": 0.0, "parting_C6–H7_Å": 1.49, "bonded": "Rh to 3 Rh; C to 1 Rh (×4); H to 1 Rh"}, "after": {"eV_against_the_top_on_the_structures_mesh": -0.48, "parting_C6–H7_Å": 2.35, "bonded": "Rh to 3 Rh; C to 1 Rh (×4); H to 2 Rh"}}, "at_the_top": {"bonds_to_the_slab_Å": {"Rh1–Rh(s)": [2.66, 2.69, 2.76], "C6–Rh(s)": [2.34], "H7–Rh(s)": [1.67], "C9–Rh(s)": [2.21], "C10–Rh(s)": [2.19], "C12–Rh(s)": [2.19]}, "own_bonds_Å": {"C2–C6": 1.52, "C6–C9": 1.48, "C9–C10": 1.44, "C10–C12": 1.47, "Rh1–C14": 2.23, "C12–C14": 1.47, "Rh1–C16": 2.24, "C9–C16": 1.47, "C14–C16": 1.43, "Rh1–C18": 2.18, "Rh1–C20": 2.16, "C18–C20": 1.43, "Rh1–C22": 2.21, "C20–C22": 1.42, "C22–C24": 1.51, "C24–C27": 1.54, "Rh1–C30": 2.25, "C18–C30": 1.41, "C27–C30": 1.51}, "bader_charge_e": 0.53, "bader_charges_e": {"Rh1": 0.36, "C2": 0.04, "C6": -0.08, "C9": -0.06, "C10": -0.1, "C12": -0.09, "C14": -0.07, "C16": -0.08, "C18": -0.07, "C20": -0.09, "C22": -0.07, "C24": 0.05, "C27": 0.05, "C30": -0.07}, "work_function_eV": {"the_layer_alone": 5.82, "with_it": 4.51}, "wavenumbers_cm-1": "917i 55 70 75 80 99 119 122 145 169 195 205 225 244 278 282 308 322 346 356 417 430 451 526 540 568 575 586 606 644 757 771 784 799 815 818 826 839 874 878 897 910 936 956 962 980 987 997 1001 1017 1033 1050 1057 1107 1108 1132 1158 1164 1205 1215 1255 1261 1286 1300 1314 1323 1346 1365 1393 1394 1415 1422 1434 1439 1451 1463 1724 2895 2913 2922 2922 2945 2973 2998 3023 3030 3037 3043 3054 3062 3084 3130 3142", "to_the_nearest_spectators_Å": ["H19–O(l) 2.17", "H21–O(l) 2.37", "H13–O(l) 2.44"], "structure_Å": "Rh1 0.00 0.00 1.58; C2 3.24 -3.38 2.78; H3 2.17 -3.59 2.88; H4 3.75 -4.34 2.59; H5 3.62 -2.99 3.74; C6 3.54 -2.39 1.68; H7 3.92 -2.85 0.31; H8 4.63 -2.20 1.63; C9 2.85 -1.07 1.71; C10 3.36 0.12 1.09; H11 4.38 0.19 0.68; C12 2.64 1.30 1.59; H13 3.16 2.26 1.69; C14 1.78 0.79 2.66; H15 1.44 1.42 3.48; C16 1.84 -0.64 2.69; H17 1.52 -1.26 3.52; C18 -1.95 0.67 2.27; H19 -2.47 1.45 1.70; C20 -2.02 -0.70 1.88; H21 -2.62 -1.01 1.02; C22 -1.16 -1.59 2.59; H23 -1.03 -2.59 2.17; C24 -1.04 -1.44 4.08; H25 -1.95 -1.86 4.54; H26 -0.21 -2.06 4.47; C27 -0.86 0.04 4.49; H28 0.14 0.20 4.93; H29 -1.58 0.32 5.28; C30 -1.05 0.97 3.31; H31 -0.81 2.02 3.47; Rh(s) -0.63 0.17 -1.00; Rh(s) 1.29 1.81 -0.05; Rh(s) 1.84 -0.75 -0.23; Rh(s) 2.38 -3.31 -0.14; O(l) -3.95 1.78 0.14; O(l) -1.80 -2.84 -0.25; O(l) 3.51 3.71 -0.24"}}, "notes": ["The two faces' tops are bound in unlike ways, so their difference includes a change of path.", "In RPBE the reactant lies above the free molecule at this structure, so barriers and rates from that state mean little there."], "doubts": ["Some of these results are doubtful; see the notes after them."], "notes_on_the_results": {"doubts": ["Rh(EtCp)(chd)* has a ring that lies on the surface, and holds its Rh by only one carbon, so it's well on the way to splitting.", "Rh(EtCp)(chd)* on the clean face has a ring that lies on the slab, and holds its Rh by only one carbon, so it's well on the way to splitting."]}, "run_times": ["a search for a fragment's layers with the learned potential PET-MAD (160 atoms): 5,590 s on 16 vCPUs (Intel Xeon).", "anneals by molecular dynamics, and relaxations with a learned potential, and not DFT (134 atoms): 45 s on one shared H100.", "relaxations with a learned potential, and not DFT (134 atoms): 1 s on one shared H100.", "rev-vdW-DF2 relaxation of a slab in our DFT code, 5 runs (134 atoms): 188 to 1,100 s each on 16 vCPUs (AMD EPYC, Intel Xeon).", "rev-vdW-DF2 single point on a slab in our DFT code, with a search for lower electronic states, 4 runs (134 to 165 atoms): 84 to 694 s each on 16 vCPUs (AMD EPYC).", "a search for a fragment's poses with the learned potential PET-MAD (151 atoms): 2,870 s on 16 vCPUs (Intel Xeon).", "a search for a step's saddles with the learned potential PET-MAD, 2 runs (151 to 165 atoms): 2,076 to 3,333 s each on 16 vCPUs (AMD EPYC).", "a search for a fragment's poses among spectators with the learned potential PET-MAD (165 atoms): 2,346 s on 16 vCPUs (AMD EPYC).", "rev-vdW-DF2 search for a saddle and its ends in our DFT code, with the learned potential PET-MAD choosing the steps (165 atoms): 3,183 s on 16 vCPUs (AMD EPYC).", "r²SCAN+rVV10 single point on a slab in our DFT code, with a search for lower electronic states, 2 runs (134 to 165 atoms): 564 to 945 s each on 16 vCPUs (Intel Xeon).", "optB88-vdW single point on a slab in our DFT code, with a search for lower electronic states, 2 runs (134 to 165 atoms): 98 to 256 s each on 16 vCPUs (AMD EPYC, Intel Xeon).", "RPBE single point on a slab in our DFT code, with a search for lower electronic states, 2 runs (134 to 165 atoms): 69 to 215 s each on 16 vCPUs (AMD EPYC).", "rev-vdW-DF2 force constants of an adsorbate by finite differences in our DFT code, 6 runs (165 atoms): 1,660 to 5,738 s each on 16 vCPUs (AMD EPYC, Intel Xeon)."]}